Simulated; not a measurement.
{"formula": "K2CoF4", "space_group": "C2/m", "property": "a calculation that gave no result", "of": {"calculation": "a core-hole calculation", "settings": {"element": "F", "functional": "r2scan+u"}}, "method": {"name": "a core-hole calculation in r²SCAN+U, for the crystal as relaxed in r²SCAN+U (U = 2.3 eV on Co)", "program": "dft"}, "notes": ["The remaining notes are on the crystal's structure and ground state.", "In our tests on five chlorides and bromides, the gap in r²SCAN with a U was up to 1.5 eV too narrow. We have tested no fluoride, whose gap may be several eV too narrow.", "r²SCAN+U can choose the wrong magnetic order, or give one to a crystal that really has none.", "With a U, an order of the d orbitals can distort a crystal far more than it really does."], "structure": {"cell": {"a": 5.738, "b": 5.749, "c": 7.132, "beta": 113.69}, "sites": [["K", "4i", 0.3528, 0, 0.7103], ["Co", "2a", 0, 0, 0], ["F", "4e", 0.25, 0.25, 0], ["F", "4i", 0.1527, 0, 0.3111]], "relaxed_in": "r²SCAN+U (U = 2.3 eV on Co)", "starting_structure": "a calculated one from the Materials Project"}, "ground_state": {"method": "r²SCAN+U", "program": "dft", "energy_above_hull_meV_per_atom": 0, "magnetic_order": "antiferromagnetic"}, "notes_on_the_results": {"notes": ["The DFT code gave no binding energy, since with the hole the supercell's moments or occupations changed by more than it allows for a hole.", "The remaining notes are on the crystal's structure and ground state.", "The crystal's structure is within 0.1 Å of space group I4/mmm.", "The crystal's relaxation began in space group I4/mmm with 7 atoms in the primitive cell, and didn't keep that symmetry."]}, "run_times": {"this_calculation": ["r²SCAN+U single point (14 atoms, 24 k-points, spin-polarised): 19 s on 4 vCPUs (Intel Xeon).", "PBEsol+U DFPT permittivity and Born charges with their ground state (14 atoms, 48 k-points, further k-points of its own for the field's response, spin-polarised): 66 s on 16 vCPUs (AMD EPYC).", "pydefect, image-charge correction: 2 s on 4 vCPUs (AMD EPYC).", "r²SCAN+U ΔSCF core-level binding energy from a ground state and a core-hole run, with its final state rejected (84 atoms, 4 k-points, spin-polarised): 7.8 min on 16 vCPUs (Intel Xeon).", "Together these used 2.4 vCPU-hours."]}}